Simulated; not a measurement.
{"material": "amorphous La₂Si₂O₇ on GaN", "family": "amorphous insulators on GaN and silicon carbide", "design": {"channel": "GaN", "host": "Si", "guest": "La", "share": 0.5, "nitrogen": 0}, "what": "one periodic stack of amorphous La₂Si₂O₇ and GaN(0001), with two interfaces", "formula": "Ga120La20H18N120O79Si20", "method": "Quenched from the melt with the learned potential PET-MAD, and partly relaxed in r²SCAN with the channel's inner planes held. The barriers use this stack's line-up, HSE06 edges for the channel, and dielectric-dependent PBE0 edges for the vibrating glass. The channel is two mirrored halves, whose backs are capped with hydrogen and face each other across a gap.", "check_against_measurements": {"summary": "Barriers for holes were compared with 18 photoemission values from three groups, mostly of simple oxides on GaN. A change of insulator within one group's values was 0.63 eV off, against 1.03 eV for predicting no change, but among the metal oxides alone it was hardly better than predicting no change. Barriers for electrons failed the same check (1.6 eV off, no better than no change), and oxynitrides, the interface's own dipole and the other properties are unchecked.", "properties": {"barrier for holes": {"bar": "missed, with an error in a change of 0.63 eV, where 0.5 was allowed and predicting no change gives 1.03", "least_change_taken_as_resolved": "0.65 eV"}}, "failed": {"barrier for electrons": "an error in a change of 1.63 eV, against a bar of 0.50 and 1.60 for predicting no change"}}, "known_limit": "Against 12 measured cases on GaN and SiC, ten of this method's conduction edges were within about 0.8 eV, as often high as low. MgO's was about 3 eV too low, and that of an oxide of Al and Ti 1.5 eV too high. So a change in the barrier for electrons between insulators was no better than predicting none.", "caveats": ["By our own rule, a cell is partly crystallised if its cations' strongest Bragg peak is over half a perfect crystal's. Glassy ones have 0.15 to 0.4 of it, and some lie between.", "The hybrid's gaps of these glasses can miss those of real films by about 2 eV either way. Silica's is 9.9 eV against a measured 8.9 (Afanas'ev and Stesmans, 2000), and MgO's barriers on GaN are 2.3 eV for holes and 0.1 for electrons, against a measured 1.2 and 2.8 (Supardan and colleagues, 2019)."], "against_photoemission": "This very pair wasn't compared. In the check's La₂O₃ on GaN, the barrier for holes is 0.97 eV below one group's measured value. In the check's SiO₂ on GaN, the barrier for holes is within 0.1 eV of the median of 2 series of measurements (whose values span 1.2 eV). This design may miss by another amount.", "quench_ps": 13.8, "partly_crystallised": false, "strongest_bragg_peak_of_the_cations": 0.151, "barriers_ev": {"electrons": 2.87, "holes": 0.73}, "r2scan_gap_at_one_k_point_ev": 1.919, "largest_force_left_ev_angstrom": 0.12, "structure_from_learned_potential": {"lattice_angstrom": [[9.567, 5.524, 0.0], [-9.567, 5.524, 0.0], [0.0, 0.0, 48.06]], "sites_fractional": [["Ga", 0.0028, 0.498, 0.5831], ["Ga", 0.1628, 0.8272, 0.5845], ["Ga", 0.9988, 0.9939, 0.585], ["Ga", 0.1596, 0.326, 0.5816], ["Ga", 0.3332, 0.6649, 0.5836], ["Ga", 0.3367, 0.165, 0.5851], ["Ga", 0.503, 0.4992, 0.584], ["Ga", 0.6649, 0.8315, 0.5834], ["Ga", 0.497, 0.9934, 0.5835], ["Ga", 0.6687, 0.3363, 0.5815], ["Ga", 0.8329, 0.6656, 0.5804], ["Ga", 0.8294, 0.165, 0.583], ["N", 0.1678, 0.665, 0.5705], ["N", 0.3302, 0.995, 0.5717], ["N", 0.1664, 0.1602, 0.5713], ["N", 0.3322, 0.4956, 0.5719], ["N", 0.4984, 0.8302, 0.5692], ["N", 0.4988, 0.3315, 0.5699], ["N", 0.6669, 0.6669, 0.5696], ["N", 0.8347, 0.999, 0.5716], ["N", 0.6613, 0.1638, 0.5707], ["N", 0.8382, 0.5013, 0.5695], ["N", 0.9996, 0.8316, 0.5697], ["N", 0.9962, 0.3299, 0.5685], ["Ga", 0.167, 0.6668, 0.5298], ["Ga", 0.3329, 0.9993, 0.5304], ["Ga", 0.1668, 0.165, 0.5301], ["Ga", 0.3336, 0.4999, 0.5301], ["Ga", 0.4997, 0.8331, 0.5293], ["Ga", 0.4992, 0.3329, 0.5296], ["Ga", 0.6662, 0.6669, 0.5292], ["Ga", 0.834, 0.9999, 0.5302], ["Ga", 0.6658, 0.1659, 0.5297], ["Ga", 0.8346, 0.5001, 0.529], ["Ga", 0.0006, 0.8339, 0.5293], ["Ga", 0.9993, 0.333, 0.5289], ["N", 0.0, 0.5, 0.5164], ["N", 0.1667, 0.8333, 0.5164], ["N", 0.0, 0.0, 0.5164], ["N", 0.1667, 0.3333, 0.5164], ["N", 0.3333, 0.6667, 0.5164], ["N", 0.3333, 0.1667, 0.5164], ["N", 0.5, 0.5, 0.5164], ["N", 0.6667, 0.8333, 0.5164], ["N", 0.5, 0.0, 0.5164], ["N", 0.6667, 0.3333, 0.5164], ["N", 0.8333, 0.6667, 0.5164], ["N", 0.8333, 0.1667, 0.5164], ["Ga", 0.0, 0.5, 0.4757], ["Ga", 0.1667, 0.8333, 0.4757], ["Ga", 0.0, 0.0, 0.4757], ["Ga", 0.1667, 0.3333, 0.4757], ["Ga", 0.3333, 0.6667, 0.4757], ["Ga", 0.3333, 0.1667, 0.4757], ["Ga", 0.5, 0.5, 0.4757], ["Ga", 0.6667, 0.8333, 0.4757], ["Ga", 0.5, 0.0, 0.4757], ["Ga", 0.6667, 0.3333, 0.4757], ["Ga", 0.8333, 0.6667, 0.4757], ["Ga", 0.8333, 0.1667, 0.4757], ["N", 0.1667, 0.6667, 0.4624], ["N", 0.3333, 1.0, 0.4624], ["N", 0.1667, 0.1667, 0.4624], ["N", 0.3333, 0.5, 0.4624], ["N", 0.5, 0.8333, 0.4624], ["N", 0.5, 0.3333, 0.4624], ["N", 0.6667, 0.6667, 0.4624], ["N", 0.8333, 1.0, 0.4624], ["N", 0.6667, 0.1667, 0.4624], ["N", 0.8333, 0.5, 0.4624], ["N", 0.0, 0.8333, 0.4624], ["N", 1.0, 0.3333, 0.4624], ["Ga", 0.1667, 0.6667, 0.4217], ["Ga", 0.3333, 1.0, 0.4217], ["Ga", 0.1667, 0.1667, 0.4217], ["Ga", 0.3333, 0.5, 0.4217], ["Ga", 0.5, 0.8333, 0.4217], ["Ga", 0.5, 0.3333, 0.4217], ["Ga", 0.6667, 0.6667, 0.4217], ["Ga", 0.8333, 1.0, 0.4217], ["Ga", 0.6667, 0.1667, 0.4217], ["Ga", 0.8333, 0.5, 0.4217], ["Ga", 0.0, 0.8333, 0.4217], ["Ga", 1.0, 0.3333, 0.4217], ["N", 0.0, 0.5, 0.4084], ["N", 0.1667, 0.8333, 0.4084], ["N", 0.0, 0.0, 0.4084], ["N", 0.1667, 0.3333, 0.4084], ["N", 0.3333, 0.6667, 0.4084], ["N", 0.3333, 0.1667, 0.4084], ["N", 0.5, 0.5, 0.4084], ["N", 0.6667, 0.8333, 0.4084], ["N", 0.5, 0.0, 0.4084], ["N", 0.6667, 0.3333, 0.4084], ["N", 0.8333, 0.6667, 0.4084], ["N", 0.8333, 0.1667, 0.4084], ["Ga", 0.0, 0.5, 0.3676], ["Ga", 0.1667, 0.8333, 0.3676], ["Ga", 0.0, 0.0, 0.3676], ["Ga", 0.1667, 0.3333, 0.3676], ["Ga", 0.3333, 0.6667, 0.3676], ["Ga", 0.3333, 0.1667, 0.3676], ["Ga", 0.5, 0.5, 0.3676], ["Ga", 0.6667, 0.8333, 0.3676], ["Ga", 0.5, 0.0, 0.3676], ["Ga", 0.6667, 0.3333, 0.3676], ["Ga", 0.8333, 0.6667, 0.3676], ["Ga", 0.8333, 0.1667, 0.3676], ["N", 0.1667, 0.6667, 0.3543], ["N", 0.3333, 1.0, 0.3543], ["N", 0.1667, 0.1667, 0.3543], ["N", 0.3333, 0.5, 0.3543], ["N", 0.5, 0.8333, 0.3543], ["N", 0.5, 0.3333, 0.3543], ["N", 0.6667, 0.6667, 0.3543], ["N", 0.8333, 1.0, 0.3543], ["N", 0.6667, 0.1667, 0.3543], ["N", 0.8333, 0.5, 0.3543], ["N", 0.0, 0.8333, 0.3543], ["N", 1.0, 0.3333, 0.3543], ["H", 0.3333, 1.0, 0.3331], ["H", 0.1667, 0.1667, 0.3331], ["H", 0.3333, 0.5, 0.3331], ["H", 0.5, 0.8333, 0.3331], ["H", 0.6667, 0.6667, 0.3331], ["H", 0.6667, 0.1667, 0.3331], ["H", 0.8333, 0.5, 0.3331], ["H", 0.0, 0.8333, 0.3331], ["H", 1.0, 0.3333, 0.3331], ["Ga", 0.9935, 0.4932, 0.0004], ["Ga", 0.1687, 0.8343, 0.9974], ["Ga", 0.9998, 0.9971, 0.0003], ["Ga", 0.1667, 0.3313, 0.0001], ["Ga", 0.3342, 0.6684, 0.0078], ["Ga", 0.3343, 0.1657, 0.0033], ["Ga", 0.5036, 0.5014, 0.0021], ["Ga", 0.6684, 0.8332, 0.9997], ["Ga", 0.5042, 0.0082, 0.9958], ["Ga", 0.6659, 0.3398, 0.9987], ["Ga", 0.835, 0.6669, 0.9976], ["Ga", 0.8369, 0.1639, 0.0024], ["N", 0.1643, 0.6648, 0.0126], ["N", 0.3353, 0.9976, 0.0127], ["N", 0.1641, 0.1645, 0.0138], ["N", 0.3333, 0.4998, 0.014], ["N", 0.502, 0.8381, 0.0119], ["N", 0.5007, 0.3342, 0.0149], ["N", 0.6684, 0.6684, 0.0131], ["N", 0.8336, 0.9963, 0.0146], ["N", 0.6706, 0.1713, 0.0121], ["N", 0.8331, 0.5023, 0.0135], ["N", 0.0026, 0.8324, 0.0125], ["N", 0.0032, 0.3314, 0.014], ["Ga", 0.164, 0.6668, 0.0544], ["Ga", 0.3337, 0.9986, 0.0535], ["Ga", 0.1656, 0.1659, 0.0544], ["Ga", 0.3332, 0.498, 0.0552], ["Ga", 0.503, 0.8371, 0.0542], ["Ga", 0.5011, 0.3334, 0.0548], ["Ga", 0.6682, 0.6675, 0.0538], ["Ga", 0.8339, 0.9995, 0.0547], ["Ga", 0.6667, 0.1678, 0.0532], ["Ga", 0.8325, 0.5004, 0.0537], ["Ga", 0.0001, 0.8328, 0.0533], ["Ga", 0.0006, 0.3332, 0.0544], ["N", 0.0, 0.5, 0.0674], ["N", 0.1667, 0.8333, 0.0674], ["N", 0.0, 0.0, 0.0674], ["N", 0.1667, 0.3333, 0.0674], ["N", 0.3333, 0.6667, 0.0674], ["N", 0.3333, 0.1667, 0.0674], ["N", 0.5, 0.5, 0.0674], ["N", 0.6667, 0.8333, 0.0674], ["N", 0.5, 0.0, 0.0674], ["N", 0.6667, 0.3333, 0.0674], ["N", 0.8333, 0.6667, 0.0674], ["N", 0.8333, 0.1667, 0.0674], ["Ga", 0.0, 0.5, 0.1081], ["Ga", 0.1667, 0.8333, 0.1081], ["Ga", 0.0, 0.0, 0.1081], ["Ga", 0.1667, 0.3333, 0.1081], ["Ga", 0.3333, 0.6667, 0.1081], ["Ga", 0.3333, 0.1667, 0.1081], ["Ga", 0.5, 0.5, 0.1081], ["Ga", 0.6667, 0.8333, 0.1081], ["Ga", 0.5, 0.0, 0.1081], ["Ga", 0.6667, 0.3333, 0.1081], ["Ga", 0.8333, 0.6667, 0.1081], ["Ga", 0.8333, 0.1667, 0.1081], ["N", 0.1667, 0.6667, 0.1214], ["N", 0.3333, 1.0, 0.1214], ["N", 0.1667, 0.1667, 0.1214], ["N", 0.3333, 0.5, 0.1214], ["N", 0.5, 0.8333, 0.1214], ["N", 0.5, 0.3333, 0.1214], ["N", 0.6667, 0.6667, 0.1214], ["N", 0.8333, 1.0, 0.1214], ["N", 0.6667, 0.1667, 0.1214], ["N", 0.8333, 0.5, 0.1214], ["N", 0.0, 0.8333, 0.1214], ["N", 1.0, 0.3333, 0.1214], ["Ga", 0.1667, 0.6667, 0.1621], ["Ga", 0.3333, 1.0, 0.1621], ["Ga", 0.1667, 0.1667, 0.1621], ["Ga", 0.3333, 0.5, 0.1621], ["Ga", 0.5, 0.8333, 0.1621], ["Ga", 0.5, 0.3333, 0.1621], ["Ga", 0.6667, 0.6667, 0.1621], ["Ga", 0.8333, 1.0, 0.1621], ["Ga", 0.6667, 0.1667, 0.1621], ["Ga", 0.8333, 0.5, 0.1621], ["Ga", 0.0, 0.8333, 0.1621], ["Ga", 1.0, 0.3333, 0.1621], ["N", 0.0, 0.5, 0.1754], ["N", 0.1667, 0.8333, 0.1754], ["N", 0.0, 0.0, 0.1754], ["N", 0.1667, 0.3333, 0.1754], ["N", 0.3333, 0.6667, 0.1754], ["N", 0.3333, 0.1667, 0.1754], ["N", 0.5, 0.5, 0.1754], ["N", 0.6667, 0.8333, 0.1754], ["N", 0.5, 0.0, 0.1754], ["N", 0.6667, 0.3333, 0.1754], ["N", 0.8333, 0.6667, 0.1754], ["N", 0.8333, 0.1667, 0.1754], ["Ga", 0.0, 0.5, 0.2162], ["Ga", 0.1667, 0.8333, 0.2162], ["Ga", 0.0, 0.0, 0.2162], ["Ga", 0.1667, 0.3333, 0.2162], ["Ga", 0.3333, 0.6667, 0.2162], ["Ga", 0.3333, 0.1667, 0.2162], ["Ga", 0.5, 0.5, 0.2162], ["Ga", 0.6667, 0.8333, 0.2162], ["Ga", 0.5, 0.0, 0.2162], ["Ga", 0.6667, 0.3333, 0.2162], ["Ga", 0.8333, 0.6667, 0.2162], ["Ga", 0.8333, 0.1667, 0.2162], ["N", 0.1667, 0.6667, 0.2295], ["N", 0.3333, 1.0, 0.2295], ["N", 0.1667, 0.1667, 0.2295], ["N", 0.3333, 0.5, 0.2295], ["N", 0.5, 0.8333, 0.2295], ["N", 0.5, 0.3333, 0.2295], ["N", 0.6667, 0.6667, 0.2295], ["N", 0.8333, 1.0, 0.2295], ["N", 0.6667, 0.1667, 0.2295], ["N", 0.8333, 0.5, 0.2295], ["N", 0.0, 0.8333, 0.2295], ["N", 1.0, 0.3333, 0.2295], ["H", 0.3333, 1.0, 0.2507], ["H", 0.1667, 0.1667, 0.2507], ["H", 0.3333, 0.5, 0.2507], ["H", 0.5, 0.8333, 0.2507], ["H", 0.6667, 0.6667, 0.2507], ["H", 0.6667, 0.1667, 0.2507], ["H", 0.8333, 0.5, 0.2507], ["H", 0.0, 0.8333, 0.2507], ["H", 1.0, 0.3333, 0.2507], ["O", 0.3532, 0.6904, 0.6221], ["Si", 0.5807, 0.9191, 0.6924], ["O", 0.1731, 0.8288, 0.9594], ["O", 0.9735, 0.9886, 0.9608], ["O", 0.5249, 0.6362, 0.8238], ["O", 0.0811, 0.3056, 0.8098], ["O", 0.143, 0.2569, 0.8629], ["O", 0.1638, 0.7322, 0.6922], ["O", 0.7684, 0.6821, 0.7321], ["O", 0.6816, 0.482, 0.6658], ["O", 0.4878, 0.806, 0.6667], ["O", 0.804, 0.6399, 0.8184], ["O", 0.8946, 0.864, 0.7699], ["La", 0.1346, 0.588, 0.9313], ["O", 0.8904, 0.9281, 0.8656], ["Si", 0.8602, 0.5617, 0.7978], ["O", 0.5637, 0.0825, 0.8173], ["O", 0.1107, 0.7878, 0.6216], ["La", 0.3338, 0.6589, 0.7434], ["O", 0.0123, 0.3355, 0.6643], ["O", 0.1409, 0.0454, 0.9037], ["Si", 0.3505, 0.3373, 0.9529], ["O", 0.2241, 0.8043, 0.9047], ["O", 0.5994, 0.1885, 0.9051], ["Si", 0.3036, 0.1347, 0.7062], ["Si", 0.2742, 0.3955, 0.7056], ["La", 0.8079, 0.2569, 0.8021], ["O", 0.5674, 0.5172, 0.8766], ["O", 0.5513, 0.5163, 0.6209], ["O", 0.711, 0.3286, 0.8503], ["O", 0.3787, 0.8466, 0.7857], ["La", 0.003, 0.82, 0.9278], ["La", 0.6053, 0.084, 0.8657], ["O", 0.4144, 0.4879, 0.7235], ["La", 0.7339, 0.9112, 0.7459], ["O", 0.8309, 0.1984, 0.6206], ["O", 0.5756, 0.0823, 0.7629], ["Si", 0.9106, 0.7554, 0.7499], ["O", 0.8993, 0.5781, 0.9093], ["La", 0.1911, 0.571, 0.6654], ["O", 0.3666, 0.3202, 0.9203], ["Si", 0.0455, 0.1634, 0.7915], ["O", 0.3359, 0.229, 0.8252], ["La", 0.1157, 0.2572, 0.9114], ["O", 0.301, 0.5641, 0.7895], ["O", 0.4943, 0.843, 0.721], ["Si", 0.4567, 0.5844, 0.793], ["La", 0.1501, 0.0463, 0.8553], ["O", 0.4821, 0.4836, 0.9638], ["Si", 0.3434, 0.2599, 0.7924], ["O", 0.5455, 0.6882, 0.7677], ["Si", 0.075, 0.3263, 0.8435], ["O", 0.6394, 0.8747, 0.8782], ["O", 0.3637, 0.7923, 0.8583], ["Si", 0.502, 0.1708, 0.7512], ["O", 0.3607, 0.0199, 0.8725], ["O", 0.0264, 0.475, 0.6206], ["O", 0.4453, 0.4302, 0.789], ["O", 0.6892, 0.8613, 0.9616], ["La", 0.6644, 0.5284, 0.9261], ["O", 0.353, 0.1727, 0.6233], ["O", 0.7314, 0.9377, 0.6989], ["O", 0.6918, 0.3811, 0.6191], ["Si", 0.0913, 0.8254, 0.6947], ["La", 0.7738, 0.2682, 0.9384], ["O", 0.9708, 0.5272, 0.8136], ["La", 0.2157, 0.6819, 0.8176], ["O", 0.4183, 0.231, 0.6833], ["O", 0.5198, 0.0428, 0.9588], ["O", 0.9064, 0.2583, 0.848], ["O", 0.1053, 0.285, 0.6188], ["O", 0.1919, 0.9961, 0.6884], ["La", 0.6136, 0.4816, 0.7117], ["O", 0.183, 0.4703, 0.7127], ["O", 0.662, 0.3636, 0.9609], ["Si", 0.9816, 0.3166, 0.632], ["O", 0.2984, 0.415, 0.6719], ["La", 0.5778, 0.4225, 0.8367], ["O", 0.7315, 0.4093, 0.7904], ["O", 0.0332, 0.82, 0.726], ["O", 0.8433, 0.0207, 0.9166], ["O", 0.8306, 0.6734, 0.9601], ["Si", 0.5003, 0.8268, 0.6331], ["La", 0.9241, 0.4793, 0.8691], ["Si", 0.985, 0.8031, 0.6351], ["O", 0.9189, 0.1421, 0.7717], ["O", 0.0076, 0.0422, 0.8146], ["La", 0.2005, 0.1926, 0.6518], ["O", 0.2194, 0.2238, 0.7108], ["La", 0.5564, 0.1857, 0.6521], ["O", 0.2748, 0.5226, 0.9098], ["Si", 0.684, 0.513, 0.6336], ["O", 0.361, 0.0829, 0.7315], ["O", 0.1945, 0.2025, 0.7767], ["Si", 0.5317, 0.9774, 0.7912], ["Si", 0.8326, 0.9918, 0.9511], ["O", 0.978, 0.7867, 0.6687], ["O", 0.4325, 0.1974, 0.7784], ["O", 0.9425, 0.6536, 0.77], ["Si", 0.7825, 0.8921, 0.8915], ["O", 0.1559, 0.4938, 0.8502], ["O", 0.6373, 0.8309, 0.6207], ["Si", 0.2676, 0.8491, 0.8727], ["O", 0.1318, 0.7971, 0.8524], ["O", 0.7671, 0.762, 0.9091], ["La", 0.4317, 0.622, 0.8758], ["O", 0.5819, 0.0605, 0.684], ["O", 0.3369, 0.193, 0.9655], ["La", 0.3773, 0.0686, 0.9274], ["O", 0.9745, 0.3658, 0.9066], ["O", 0.9794, 0.4564, 0.9636], ["O", 0.6114, 0.3032, 0.7341], ["O", 0.8561, 0.1398, 0.9638], ["O", 0.9996, 0.9512, 0.6239], ["O", 0.6613, 0.946, 0.7937], ["La", 0.784, 0.8432, 0.8191], ["O", 0.2046, 0.3364, 0.9614], ["O", 0.4974, 0.9697, 0.6226], ["O", 0.8317, 0.6649, 0.6224]]}, "structure_after_r2scan": {"lattice_angstrom": [[9.567, 5.524, 0.0], [-9.567, 5.524, 0.0], [0.0, 0.0, 48.06]], "sites_fractional": [["Ga", 0.0034, 0.4997, 0.5832], ["Ga", 0.1636, 0.8288, 0.5847], ["Ga", 0.9997, 0.996, 0.5852], ["Ga", 0.1601, 0.3278, 0.5817], ["Ga", 0.3342, 0.6668, 0.584], ["Ga", 0.3363, 0.1669, 0.5856], ["Ga", 0.5043, 0.5008, 0.5844], ["Ga", 0.6657, 0.8332, 0.5836], ["Ga", 0.4977, 0.9953, 0.5837], ["Ga", 0.6697, 0.3379, 0.5816], ["Ga", 0.8341, 0.6676, 0.5806], ["Ga", 0.83, 0.1666, 0.5833], ["N", 0.1687, 0.6667, 0.5706], ["N", 0.3308, 0.9968, 0.5718], ["N", 0.1666, 0.162, 0.5712], ["N", 0.3334, 0.4974, 0.5721], ["N", 0.4992, 0.8319, 0.5693], ["N", 0.4995, 0.333, 0.57], ["N", 0.6679, 0.6686, 0.5697], ["N", 0.8354, 0.0007, 0.5716], ["N", 0.6622, 0.1654, 0.5706], ["N", 0.8391, 0.5033, 0.5695], ["N", 0.0005, 0.8332, 0.5697], ["N", 0.9967, 0.3317, 0.5686], ["Ga", 0.1672, 0.667, 0.53], ["Ga", 0.3329, 0.9997, 0.5306], ["Ga", 0.1668, 0.1653, 0.5303], ["Ga", 0.3338, 0.5002, 0.5304], ["Ga", 0.4998, 0.8333, 0.5295], ["Ga", 0.4991, 0.333, 0.5298], ["Ga", 0.6663, 0.6671, 0.5294], ["Ga", 0.8341, 0.0002, 0.5304], ["Ga", 0.6658, 0.1661, 0.5298], ["Ga", 0.8348, 0.5005, 0.5291], ["Ga", 0.0007, 0.8341, 0.5295], ["Ga", 0.9993, 0.3332, 0.529], ["N", 0.0, 0.5, 0.5164], ["N", 0.1667, 0.8333, 0.5164], ["N", 0.0, 0.0, 0.5164], ["N", 0.1667, 0.3333, 0.5164], ["N", 0.3333, 0.6667, 0.5164], ["N", 0.3333, 0.1667, 0.5164], ["N", 0.5, 0.5, 0.5164], ["N", 0.6667, 0.8333, 0.5164], ["N", 0.5, 0.0, 0.5164], ["N", 0.6667, 0.3333, 0.5164], ["N", 0.8333, 0.6667, 0.5164], ["N", 0.8333, 0.1667, 0.5164], ["Ga", 0.0, 0.5, 0.4757], ["Ga", 0.1667, 0.8333, 0.4757], ["Ga", 0.0, 0.0, 0.4757], ["Ga", 0.1667, 0.3333, 0.4757], ["Ga", 0.3333, 0.6667, 0.4757], ["Ga", 0.3333, 0.1667, 0.4757], ["Ga", 0.5, 0.5, 0.4757], ["Ga", 0.6667, 0.8333, 0.4757], ["Ga", 0.5, 0.0, 0.4757], ["Ga", 0.6667, 0.3333, 0.4757], ["Ga", 0.8333, 0.6667, 0.4757], ["Ga", 0.8333, 0.1667, 0.4757], ["N", 0.1667, 0.6667, 0.4624], ["N", 0.3333, 1.0, 0.4624], ["N", 0.1667, 0.1667, 0.4624], ["N", 0.3333, 0.5, 0.4624], ["N", 0.5, 0.8333, 0.4624], ["N", 0.5, 0.3333, 0.4624], ["N", 0.6667, 0.6667, 0.4624], ["N", 0.8333, 1.0, 0.4624], ["N", 0.6667, 0.1667, 0.4624], ["N", 0.8333, 0.5, 0.4624], ["N", 0.0, 0.8333, 0.4624], ["N", 1.0, 0.3333, 0.4624], ["Ga", 0.1667, 0.6667, 0.4217], ["Ga", 0.3333, 1.0, 0.4217], ["Ga", 0.1667, 0.1667, 0.4217], ["Ga", 0.3333, 0.5, 0.4217], ["Ga", 0.5, 0.8333, 0.4217], ["Ga", 0.5, 0.3333, 0.4217], ["Ga", 0.6667, 0.6667, 0.4217], ["Ga", 0.8333, 1.0, 0.4217], ["Ga", 0.6667, 0.1667, 0.4217], ["Ga", 0.8333, 0.5, 0.4217], ["Ga", 0.0, 0.8333, 0.4217], ["Ga", 1.0, 0.3333, 0.4217], ["N", 0.0, 0.5, 0.4084], ["N", 0.1667, 0.8333, 0.4084], ["N", 0.0, 0.0, 0.4084], ["N", 0.1667, 0.3333, 0.4084], ["N", 0.3333, 0.6667, 0.4084], ["N", 0.3333, 0.1667, 0.4084], ["N", 0.5, 0.5, 0.4084], ["N", 0.6667, 0.8333, 0.4084], ["N", 0.5, 0.0, 0.4084], ["N", 0.6667, 0.3333, 0.4084], ["N", 0.8333, 0.6667, 0.4084], ["N", 0.8333, 0.1667, 0.4084], ["Ga", 0.0, 0.5, 0.3676], ["Ga", 0.1667, 0.8333, 0.3676], ["Ga", 0.0, 0.0, 0.3676], ["Ga", 0.1667, 0.3333, 0.3676], ["Ga", 0.3333, 0.6667, 0.3676], ["Ga", 0.3333, 0.1667, 0.3676], ["Ga", 0.5, 0.5, 0.3676], ["Ga", 0.6667, 0.8333, 0.3676], ["Ga", 0.5, 0.0, 0.3676], ["Ga", 0.6667, 0.3333, 0.3676], ["Ga", 0.8333, 0.6667, 0.3676], ["Ga", 0.8333, 0.1667, 0.3676], ["N", 0.1667, 0.6667, 0.3543], ["N", 0.3333, 1.0, 0.3543], ["N", 0.1667, 0.1667, 0.3543], ["N", 0.3333, 0.5, 0.3543], ["N", 0.5, 0.8333, 0.3543], ["N", 0.5, 0.3333, 0.3543], ["N", 0.6667, 0.6667, 0.3543], ["N", 0.8333, 1.0, 0.3543], ["N", 0.6667, 0.1667, 0.3543], ["N", 0.8333, 0.5, 0.3543], ["N", 0.0, 0.8333, 0.3543], ["N", 1.0, 0.3333, 0.3543], ["H", 0.3333, 1.0, 0.3331], ["H", 0.1667, 0.1667, 0.3331], ["H", 0.3333, 0.5, 0.3331], ["H", 0.5, 0.8333, 0.3331], ["H", 0.6667, 0.6667, 0.3331], ["H", 0.6667, 0.1667, 0.3331], ["H", 0.8333, 0.5, 0.3331], ["H", 0.0, 0.8333, 0.3331], ["H", 1.0, 0.3333, 0.3331], ["Ga", 0.9937, 0.4949, 0.0001], ["Ga", 0.1673, 0.8354, 0.9971], ["Ga", 0.998, 0.9978, 0.0], ["Ga", 0.1654, 0.3312, 0.9999], ["Ga", 0.3337, 0.6685, 0.0075], ["Ga", 0.3336, 0.166, 0.0034], ["Ga", 0.5032, 0.5019, 0.0021], ["Ga", 0.6677, 0.8344, 0.9995], ["Ga", 0.5015, 0.0074, 0.9962], ["Ga", 0.6649, 0.3397, 0.9981], ["Ga", 0.8336, 0.6675, 0.9972], ["Ga", 0.835, 0.1648, 0.0021], ["N", 0.1643, 0.6661, 0.0127], ["N", 0.3333, 0.9979, 0.0131], ["N", 0.1629, 0.1649, 0.0139], ["N", 0.3323, 0.4997, 0.014], ["N", 0.5013, 0.8381, 0.0123], ["N", 0.5007, 0.3349, 0.0149], ["N", 0.6675, 0.6694, 0.0131], ["N", 0.8328, 0.9977, 0.0146], ["N", 0.6691, 0.1715, 0.0122], ["N", 0.8324, 0.5028, 0.0133], ["N", 0.0011, 0.8334, 0.0125], ["N", 0.0023, 0.3319, 0.0139], ["Ga", 0.1638, 0.667, 0.0541], ["Ga", 0.3333, 0.9986, 0.0534], ["Ga", 0.1651, 0.1658, 0.0542], ["Ga", 0.333, 0.498, 0.0549], ["Ga", 0.503, 0.8371, 0.054], ["Ga", 0.5013, 0.3335, 0.0546], ["Ga", 0.6682, 0.6677, 0.0536], ["Ga", 0.8339, 0.9997, 0.0544], ["Ga", 0.6665, 0.168, 0.053], ["Ga", 0.8322, 0.5005, 0.0534], ["Ga", 0.9999, 0.8329, 0.053], ["Ga", 0.0004, 0.3332, 0.0541], ["N", 0.0, 0.5, 0.0674], ["N", 0.1667, 0.8333, 0.0674], ["N", 0.0, 0.0, 0.0674], ["N", 0.1667, 0.3333, 0.0674], ["N", 0.3333, 0.6667, 0.0674], ["N", 0.3333, 0.1667, 0.0674], ["N", 0.5, 0.5, 0.0674], ["N", 0.6667, 0.8333, 0.0674], ["N", 0.5, 0.0, 0.0674], ["N", 0.6667, 0.3333, 0.0674], ["N", 0.8333, 0.6667, 0.0674], ["N", 0.8333, 0.1667, 0.0674], ["Ga", 0.0, 0.5, 0.1081], ["Ga", 0.1667, 0.8333, 0.1081], ["Ga", 0.0, 0.0, 0.1081], ["Ga", 0.1667, 0.3333, 0.1081], ["Ga", 0.3333, 0.6667, 0.1081], ["Ga", 0.3333, 0.1667, 0.1081], ["Ga", 0.5, 0.5, 0.1081], ["Ga", 0.6667, 0.8333, 0.1081], ["Ga", 0.5, 0.0, 0.1081], ["Ga", 0.6667, 0.3333, 0.1081], ["Ga", 0.8333, 0.6667, 0.1081], ["Ga", 0.8333, 0.1667, 0.1081], ["N", 0.1667, 0.6667, 0.1214], ["N", 0.3333, 1.0, 0.1214], ["N", 0.1667, 0.1667, 0.1214], ["N", 0.3333, 0.5, 0.1214], ["N", 0.5, 0.8333, 0.1214], ["N", 0.5, 0.3333, 0.1214], ["N", 0.6667, 0.6667, 0.1214], ["N", 0.8333, 1.0, 0.1214], ["N", 0.6667, 0.1667, 0.1214], ["N", 0.8333, 0.5, 0.1214], ["N", 0.0, 0.8333, 0.1214], ["N", 1.0, 0.3333, 0.1214], ["Ga", 0.1667, 0.6667, 0.1621], ["Ga", 0.3333, 1.0, 0.1621], ["Ga", 0.1667, 0.1667, 0.1621], ["Ga", 0.3333, 0.5, 0.1621], ["Ga", 0.5, 0.8333, 0.1621], ["Ga", 0.5, 0.3333, 0.1621], ["Ga", 0.6667, 0.6667, 0.1621], ["Ga", 0.8333, 1.0, 0.1621], ["Ga", 0.6667, 0.1667, 0.1621], ["Ga", 0.8333, 0.5, 0.1621], ["Ga", 0.0, 0.8333, 0.1621], ["Ga", 1.0, 0.3333, 0.1621], ["N", 0.0, 0.5, 0.1754], ["N", 0.1667, 0.8333, 0.1754], ["N", 0.0, 0.0, 0.1754], ["N", 0.1667, 0.3333, 0.1754], ["N", 0.3333, 0.6667, 0.1754], ["N", 0.3333, 0.1667, 0.1754], ["N", 0.5, 0.5, 0.1754], ["N", 0.6667, 0.8333, 0.1754], ["N", 0.5, 0.0, 0.1754], ["N", 0.6667, 0.3333, 0.1754], ["N", 0.8333, 0.6667, 0.1754], ["N", 0.8333, 0.1667, 0.1754], ["Ga", 0.0, 0.5, 0.2162], ["Ga", 0.1667, 0.8333, 0.2162], ["Ga", 0.0, 0.0, 0.2162], ["Ga", 0.1667, 0.3333, 0.2162], ["Ga", 0.3333, 0.6667, 0.2162], ["Ga", 0.3333, 0.1667, 0.2162], ["Ga", 0.5, 0.5, 0.2162], ["Ga", 0.6667, 0.8333, 0.2162], ["Ga", 0.5, 0.0, 0.2162], ["Ga", 0.6667, 0.3333, 0.2162], ["Ga", 0.8333, 0.6667, 0.2162], ["Ga", 0.8333, 0.1667, 0.2162], ["N", 0.1667, 0.6667, 0.2295], ["N", 0.3333, 1.0, 0.2295], ["N", 0.1667, 0.1667, 0.2295], ["N", 0.3333, 0.5, 0.2295], ["N", 0.5, 0.8333, 0.2295], ["N", 0.5, 0.3333, 0.2295], ["N", 0.6667, 0.6667, 0.2295], ["N", 0.8333, 1.0, 0.2295], ["N", 0.6667, 0.1667, 0.2295], ["N", 0.8333, 0.5, 0.2295], ["N", 0.0, 0.8333, 0.2295], ["N", 1.0, 0.3333, 0.2295], ["H", 0.3333, 1.0, 0.2507], ["H", 0.1667, 0.1667, 0.2507], ["H", 0.3333, 0.5, 0.2507], ["H", 0.5, 0.8333, 0.2507], ["H", 0.6667, 0.6667, 0.2507], ["H", 0.6667, 0.1667, 0.2507], ["H", 0.8333, 0.5, 0.2507], ["H", 0.0, 0.8333, 0.2507], ["H", 1.0, 0.3333, 0.2507], ["O", 0.3556, 0.6945, 0.6224], ["Si", 0.5869, 0.9298, 0.6919], ["O", 0.1674, 0.8287, 0.9593], ["O", 0.9688, 0.9905, 0.9609], ["O", 0.5232, 0.6444, 0.8242], ["O", 0.0806, 0.3131, 0.809], ["O", 0.1355, 0.2606, 0.8623], ["O", 0.1724, 0.7464, 0.6909], ["O", 0.7722, 0.7045, 0.7303], ["O", 0.6892, 0.4872, 0.6656], ["O", 0.4924, 0.8134, 0.6668], ["O", 0.8001, 0.6441, 0.8168], ["O", 0.9032, 0.8753, 0.7694], ["La", 0.137, 0.5938, 0.9301], ["O", 0.8813, 0.9296, 0.8645], ["Si", 0.8553, 0.5649, 0.7963], ["O", 0.5661, 0.0917, 0.8163], ["O", 0.1128, 0.7921, 0.6219], ["La", 0.3436, 0.6705, 0.7433], ["O", 0.0115, 0.338, 0.6645], ["O", 0.1308, 0.0472, 0.9033], ["Si", 0.3502, 0.3366, 0.9531], ["O", 0.2202, 0.8095, 0.904], ["O", 0.5971, 0.1852, 0.9058], ["Si", 0.3047, 0.1453, 0.7063], ["Si", 0.277, 0.4064, 0.7054], ["La", 0.8116, 0.2623, 0.7999], ["O", 0.5615, 0.5221, 0.877], ["O", 0.5541, 0.5205, 0.6212], ["O", 0.706, 0.3395, 0.8525], ["O", 0.3824, 0.8558, 0.7851], ["La", 0.9985, 0.8223, 0.9271], ["La", 0.6005, 0.0904, 0.8646], ["O", 0.4178, 0.4978, 0.7231], ["La", 0.7465, 0.9271, 0.7443], ["O", 0.831, 0.2004, 0.6208], ["O", 0.5771, 0.0942, 0.7619], ["Si", 0.9125, 0.7652, 0.7487], ["O", 0.8899, 0.576, 0.9094], ["La", 0.1904, 0.5778, 0.6653], ["O", 0.3684, 0.319, 0.9207], ["Si", 0.0474, 0.1716, 0.7906], ["O", 0.3322, 0.2336, 0.8251], ["La", 0.1187, 0.2628, 0.9107], ["O", 0.3041, 0.5728, 0.7887], ["O", 0.5082, 0.8558, 0.7211], ["Si", 0.4593, 0.5925, 0.793], ["La", 0.1436, 0.0496, 0.8546], ["O", 0.4814, 0.4834, 0.964], ["Si", 0.3434, 0.2668, 0.7923], ["O", 0.5543, 0.6984, 0.7687], ["Si", 0.0706, 0.3326, 0.8427], ["O", 0.6338, 0.8825, 0.8793], ["O", 0.3615, 0.8011, 0.8574], ["Si", 0.5027, 0.1826, 0.7509], ["O", 0.3553, 0.0264, 0.8721], ["O", 0.0248, 0.4779, 0.6208], ["O", 0.4456, 0.4375, 0.7896], ["O", 0.686, 0.8649, 0.9617], ["La", 0.6592, 0.5301, 0.9248], ["O", 0.3482, 0.1753, 0.6236], ["O", 0.7416, 0.9568, 0.6969], ["O", 0.6931, 0.3841, 0.619], ["Si", 0.0964, 0.8359, 0.6941], ["La", 0.781, 0.2786, 0.9364], ["O", 0.9702, 0.5359, 0.812], ["La", 0.2162, 0.6888, 0.8168], ["O", 0.4187, 0.2415, 0.6832], ["O", 0.5059, 0.0333, 0.9594], ["O", 0.9019, 0.2662, 0.8466], ["O", 0.1053, 0.289, 0.6188], ["O", 0.1929, 0.0071, 0.6882], ["La", 0.6199, 0.4967, 0.7111], ["O", 0.1871, 0.4824, 0.7125], ["O", 0.6611, 0.3617, 0.9606], ["Si", 0.9812, 0.3197, 0.6322], ["O", 0.2988, 0.4241, 0.6716], ["La", 0.5751, 0.4294, 0.8365], ["O", 0.7277, 0.4105, 0.79], ["O", 0.0382, 0.827, 0.7254], ["O", 0.8413, 0.026, 0.9164], ["O", 0.8259, 0.6767, 0.96], ["Si", 0.5029, 0.8317, 0.6332], ["La", 0.9235, 0.4898, 0.8678], ["Si", 0.9869, 0.808, 0.6351], ["O", 0.924, 0.1521, 0.77], ["O", 0.0054, 0.0508, 0.8139], ["La", 0.1973, 0.1988, 0.6527], ["O", 0.22, 0.2343, 0.7107], ["La", 0.553, 0.1906, 0.6525], ["O", 0.2804, 0.5288, 0.9104], ["Si", 0.6874, 0.5167, 0.6335], ["O", 0.3606, 0.0924, 0.7314], ["O", 0.1963, 0.2107, 0.7761], ["Si", 0.535, 0.9887, 0.7899], ["Si", 0.8289, 0.9951, 0.9506], ["O", 0.9799, 0.794, 0.6686], ["O", 0.4336, 0.2053, 0.7785], ["O", 0.9325, 0.6533, 0.7678], ["Si", 0.7783, 0.8975, 0.8911], ["O", 0.1532, 0.5002, 0.8495], ["O", 0.6394, 0.8347, 0.6209], ["Si", 0.2637, 0.8556, 0.8719], ["O", 0.1263, 0.8009, 0.852], ["O", 0.7637, 0.7681, 0.9091], ["La", 0.433, 0.6326, 0.8753], ["O", 0.5782, 0.0668, 0.6841], ["O", 0.3362, 0.1927, 0.9659], ["La", 0.3772, 0.0712, 0.927], ["O", 0.9793, 0.3754, 0.9059], ["O", 0.985, 0.4617, 0.9635], ["O", 0.6093, 0.3161, 0.7337], ["O", 0.8505, 0.1425, 0.9636], ["O", 1.0, 0.9547, 0.6238], ["O", 0.6677, 0.9617, 0.792], ["La", 0.7815, 0.8481, 0.8171], ["O", 0.2043, 0.3356, 0.9616], ["O", 0.4992, 0.974, 0.6227], ["O", 0.8345, 0.6691, 0.6223]]}, "definitions": "The barrier for holes is the channel's valence edge less the insulator's, and that for electrons is the insulator's conduction edge less the channel's. By our own rule, the glass's valence edge passes over one filled level for every 20 anions, which in oxides usually puts it 0.2 to 0.7 eV under the highest, and with nitrogen can put it further. Its conduction edge passes over up to as many empty levels that are spread over fewer than ten atoms.", "run_times": ["r²SCAN and HSE06 on the channel's crystal (4 atoms): 11 s on 16 vCPUs (Intel Xeon).", "melt, quench and vibrations of the glass with PET-MAD, 6 runs (99 atoms): 2,179 to 2,580 s each on 4 vCPUs (AMD EPYC).", "r²SCAN relaxation of the glass in the DFT code, 6 runs (99 atoms): 121 to 336 s each on 16 vCPUs (AMD EPYC, Intel Xeon).", "levels of the glass in the DFT code, once with HSE06 and twice with dielectric-dependent PBE0, 6 runs (99 atoms): 197 to 767 s each on 16 vCPUs (AMD EPYC, Intel Xeon).", "melt and quench of the insulator on the channel with PET-MAD, 10 runs (287 atoms): 859 to 2,000 s each on 16 vCPUs (AMD EPYC, Intel Xeon).", "r²SCAN relaxation of the stack in the DFT code, 10 runs (377 atoms): 502 to 1,003 s each on 16 vCPUs (AMD EPYC, Intel Xeon)."]}